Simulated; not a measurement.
{"material": "amorphous SiO₂/largely crystalline HfO₂ with an oxide layer of 50% Sn and 50% Ti, at 10.9×10¹⁴ cations/cm²", "family": "thinner and thicker dipole layers between amorphous silica and largely crystalline hafnia", "design": {"dopant": "Ti", "codopant": "Sn", "share": 50, "cations": 12}, "added_cations_1e14_per_cm2": {"Sn": 5.44, "Ti": 5.44}, "method": "Learned potentials made this structure. NEP89 quenched the two films, and PET-MAD relaxed them, and then, with every mass set to 25 u, melted the middle of the stack at 5000 K, held it at 3200 K for 4.5 ps, cooled it to 1400 K in 9 ps and then to 100 K, and relaxed it. r²SCAN at 500 eV (PAW, Γ point, dipole correction) then relaxed it for up to 12 steps, towards 0.12 eV/Å. Atoms tagged 0 stayed where the potentials put them, and those tagged 2 moved as one body. The undoped stacks' and crystalline oxides' values were calculated beforehand in the DFT code, with the same PAW files. A threshold shift is the vacuum step of a blank, which is the same stack with a layer of HfO₂, less this stack's. The blank's layer has as many cations as this one. What HSE06 adds to the blank is taken from a blank with eight. No cell was tested for whether bonds still join the silica to the hafnia.", "check_against_measurements": "At this dose the method failed its check. With La, Al and Y, mean shifts from the blank were 0.37 V off, where predicting no shift gives 0.29, though the three came out in the measured order. From the stack with no layer, which wasn't the check's zero, they were 0.20 V off. The measured values were interpolated or scaled from other doses, and the other elements and quantities are unchecked at this one. No measured shift was compared for Sn. Measured with Ti alone, in other stacks: about +0.25 V for 1 nm of its oxide (Maeng et al., Applied Physics Letters 96, 082905, 2010).", "limits": "There is no silicon channel, gate metal or fixed charge, and the layer was put at the interface by hand. The potentials have no explicit long-range electrostatics. PET-MAD's energies favour large dipoles more than r²SCAN's do, so it probably exaggerates differences between layers. The slab's free faces can set its gap. The melt's height is fixed by an assumed volume for each oxide, which the added thickness mostly repeats.", "note": "This is one small glass. Its step scatters from glass to glass by 0.6 to 1.2 V, depending on the layer, so only the mean of many is a prediction. A state's shares are as the DFT code divides it among the atoms, and another division would give other shares.", "zero_of_the_shifts": "The blank only adds HfO₂ to HfO₂, which should shift nothing, yet its vacuum step lies 0.41 ± 0.05 V from that of the stack with no layer, for an unknown cause. So the zero of these shifts is unsure by about that much, and those from the blank were mostly more negative than the measured ones. This layer's mean shift is negative from the blank and positive from the stack with no layer, so the calculation doesn't show which way it moves a threshold.", "threshold_shift_of_all_cells_V": {"mean": -0.137, "standard_error": 0.065, "cells": 120, "mean_from_the_stack_with_no_layer": 0.294}, "r2SCAN": {"vacuum_step_hafnia_less_silica_eV": -1.042, "slab_gap_eV": 2.59, "highest_filled_state_shares": {"Si": 0.07, "O": 0.93, "Hf": 0.0, "Sn": 0.0, "Ti": 0.0}, "lowest_empty_state_shares": {"Si": 0.01, "O": 0.49, "Hf": 0.03, "Sn": 0.35, "Ti": 0.12}, "threshold_shift_V": -0.683, "largest_force_left_eV_per_angstrom": 0.084, "dopants": {"Sn": {"effective_coordination_number": 4.43, "oxygen_bond_angstrom": 1.984, "share_of_its_oxygens_on_Si": 0.48, "share_of_its_oxygens_on_Hf": 0.24}, "Ti": {"effective_coordination_number": 4.42, "oxygen_bond_angstrom": 1.87, "share_of_its_oxygens_on_Si": 0.29, "share_of_its_oxygens_on_Hf": 0.5}}, "Si_O_Si_bridges": 39, "oxygens_on_one_Si": 17, "O_O_bonds": 0}, "structure_from_the_learned_potentials": {"cell_angstrom": [10.5, 10.5, 31.0], "elements": "Si Si O O O O Si Si O Si Si Si O O Si O O O O O Si Si Si O Si Si O O Si Si O Si O O O O O Si Si O O O O O O O O O O O Si O Si O O O Si O O O Si O O O O O O O O Si Si O O O O O O O O Hf Hf O Hf Hf O O Hf O O Hf Hf O O O Hf O O O O O O O Hf O O Hf Hf Hf Hf O O Hf Hf O O O Hf Hf O O O O O O Hf O O Hf Hf O O O O Hf O O Hf O O O Hf O Hf O O O Sn O O O Sn Sn Ti O Ti Sn O Sn Sn O O Ti O O Ti O O O Ti O O O O Ti O O O O O O", "tags": "010100010111011111010101011000001110111100011011101101011010000110011010122222112222222112211212121211111112222112212221112122121212211111221111111111111111111111111111111111111111", "positions_angstrom": [[0.085, 1.847, 6.548], [1.099, 8.198, 9.567], [5.733, 1.923, 9.21], [1.788, 4.708, 15.282], [9.48, 2.924, 5.917], [9.494, 8.159, 6.488], [8.336, 3.964, 6.544], [1.028, 9.951, 12.153], [6.788, 7.422, 6.258], [3.077, 3.801, 14.749], [6.792, 2.148, 10.391], [1.99, 0.815, 14.393], [6.843, 3.628, 5.969], [3.659, 6.2, 11.319], [4.863, 7.274, 11.304], [3.383, 4.291, 13.211], [4.778, 8.058, 9.905], [0.357, 1.024, 14.478], [8.656, 5.58, 6.439], [7.66, 7.97, 16.985], [0.212, 9.227, 6.839], [2.007, 4.121, 9.776], [4.4, 2.756, 8.815], [7.83, 4.815, 12.707], [8.275, 7.118, 6.92], [8.858, 7.125, 9.978], [1.481, 9.146, 10.824], [4.267, 8.167, 5.476], [3.259, 9.254, 6.227], [3.869, 7.798, 8.595], [1.657, 8.867, 6.116], [5.261, 3.991, 6.23], [5.945, 6.107, 14.535], [8.49, 5.526, 10.403], [10.43, 0.648, 11.896], [4.216, 2.88, 5.605], [4.931, 7.778, 20.107], [6.755, 1.323, 13.317], [6.646, 9.177, 17.051], [3.406, 3.291, 10.025], [1.594, 2.156, 5.999], [10.28, 0.24, 6.352], [2.362, 7.375, 9.023], [4.835, 8.253, 12.561], [2.286, 0.182, 12.912], [8.092, 7.309, 8.54], [8.301, 1.82, 9.888], [2.713, 2.241, 14.654], [6.573, 3.742, 10.691], [3.715, 9.208, 7.797], [7.142, 5.107, 11.26], [8.508, 8.043, 11.243], [5.203, 6.975, 6.156], [6.184, 6.348, 11.283], [8.313, 3.641, 8.124], [7.981, 7.785, 19.994], [9.901, 1.465, 13.222], [0.012, 2.103, 8.149], [10.468, 7.066, 9.828], [4.516, 6.73, 7.595], [3.172, 1.799, 6.276], [5.078, 5.465, 5.53], [3.427, 1.845, 7.887], [1.667, 4.636, 8.392], [10.312, 3.486, 10.118], [3.462, 0.288, 5.719], [4.916, 3.97, 7.842], [5.896, 0.156, 13.977], [6.499, 1.292, 11.699], [9.313, 2.744, 9.018], [2.704, 5.489, 12.384], [0.502, 9.185, 8.457], [10.478, 7.725, 19.938], [4.329, 4.26, 23.711], [1.853, 2.505, 25.468], [4.662, 6.01, 25.522], [9.912, 2.503, 25.523], [1.853, 6.008, 25.469], [3.186, 7.08, 15.89], [9.376, 6.023, 20.222], [3.219, 9.507, 23.995], [7.102, 9.509, 25.467], [5.807, 7.756, 25.097], [0.555, 4.252, 25.098], [4.329, 0.758, 23.712], [1.801, 7.758, 23.51], [0.554, 7.754, 25.097], [2.941, 9.442, 21.602], [6.587, 2.729, 17.671], [0.558, 0.753, 25.098], [8.47, 9.506, 23.995], [0.024, 4.294, 19.974], [5.656, 5.959, 21.587], [9.582, 0.755, 23.71], [7.866, 4.312, 17.635], [7.052, 7.754, 23.51], [9.736, 9.333, 18.03], [1.853, 9.505, 25.468], [8.165, 9.602, 21.875], [7.103, 6.009, 25.47], [5.261, 4.089, 19.938], [4.35, 4.148, 15.669], [6.721, 4.241, 21.412], [5.593, 2.499, 21.777], [8.192, 2.511, 21.8], [1.48, 7.7, 21.396], [1.486, 4.267, 21.428], [3.218, 6.01, 23.996], [5.804, 0.756, 25.098], [4.661, 9.506, 25.522], [7.099, 2.505, 25.467], [4.292, 9.729, 19.972], [9.385, 9.43, 20.242], [9.912, 6.004, 25.52], [1.802, 4.257, 23.512], [2.417, 7.111, 19.68], [8.468, 2.503, 23.996], [8.469, 6.004, 23.995], [4.659, 2.51, 25.524], [8.058, 0.71, 19.711], [2.968, 2.471, 21.912], [0.409, 9.507, 21.624], [9.579, 4.252, 23.712], [4.179, 1.328, 17.303], [3.219, 2.509, 23.995], [7.051, 0.756, 23.511], [2.923, 0.968, 19.849], [5.804, 4.258, 25.099], [9.474, 2.566, 20.179], [7.049, 4.258, 23.512], [8.156, 5.928, 21.861], [1.802, 0.759, 23.51], [9.58, 7.755, 23.708], [6.597, 7.792, 21.397], [1.044, 7.116, 17.125], [2.938, 5.987, 21.866], [6.838, 0.844, 21.374], [0.004, 0.75, 19.824], [4.33, 7.758, 23.709], [9.912, 9.504, 25.522], [1.538, 0.73, 21.333], [0.378, 6.013, 21.723], [4.132, 5.845, 20.149], [5.672, 9.694, 21.487], [0.369, 8.931, 13.197], [5.77, 9.623, 18.346], [9.55, 7.526, 17.036], [2.142, 6.584, 13.413], [8.362, 1.132, 13.56], [9.249, 2.63, 18.042], [4.903, 5.986, 16.286], [9.468, 0.744, 17.641], [2.638, 7.469, 17.882], [1.635, 4.724, 11.307], [1.541, 6.494, 15.154], [9.975, 4.47, 11.79], [5.366, 1.149, 19.767], [5.97, 8.688, 14.063], [9.346, 7.736, 13.144], [10.277, 6.114, 12.658], [2.864, 4.073, 19.983], [2.59, 0.385, 17.271], [6.415, 5.542, 17.423], [10.134, 7.135, 15.118], [4.126, 2.612, 20.452], [9.212, 5.877, 18.084], [10.141, 3.047, 13.07], [5.486, 8.679, 15.974], [5.887, 1.177, 17.901], [6.3, 2.788, 13.864], [7.996, 4.25, 19.804], [7.419, 0.184, 16.855], [0.942, 1.031, 17.281], [6.878, 4.456, 14.338], [2.97, 9.281, 18.221], [8.072, 4.281, 15.576], [7.879, 8.481, 14.115], [2.537, 10.312, 15.539], [3.944, 6.147, 18.062], [0.456, 2.464, 21.629]]}, "structure_after_r2SCAN": {"cell_angstrom": [10.5, 10.5, 31.0], "elements": "Si Si O O O O Si Si O Si Si Si O O Si O O O O O Si Si Si O Si Si O O Si Si O Si O O O O O Si Si O O O O O O O O O O O Si O Si O O O Si O O O Si O O O O O O O O Si Si O O O O O O O O Hf Hf O Hf Hf O O Hf O O Hf Hf O O O Hf O O O O O O O Hf O O Hf Hf Hf Hf O O Hf Hf O O O Hf Hf O O O O O O Hf O O Hf Hf O O O O Hf O O Hf O O O Hf O Hf O O O Sn O O O Sn Sn Ti O Ti Sn O Sn Sn O O Ti O O Ti O O O Ti O O O O Ti O O O O O O", "tags": "010100010111011111010101011000001110111100011011101101011010000110011010122222112222222112211212121211111112222112212221112122121212211111221111111111111111111111111111111111111111", "positions_angstrom": [[0.085, 1.847, 6.548], [1.065, 8.142, 9.535], [5.733, 1.923, 9.21], [1.552, 4.484, 15.224], [9.48, 2.924, 5.917], [9.494, 8.159, 6.488], [8.336, 3.964, 6.544], [0.921, 9.803, 12.148], [6.788, 7.422, 6.258], [2.866, 3.551, 14.812], [6.78, 2.151, 10.399], [1.878, 0.566, 14.383], [6.843, 3.628, 5.969], [3.716, 6.015, 11.416], [4.845, 7.171, 11.362], [3.314, 4.095, 13.322], [4.735, 7.958, 9.958], [0.248, 0.78, 14.499], [8.656, 5.58, 6.439], [7.559, 7.576, 16.989], [0.212, 9.227, 6.839], [2.023, 4.104, 9.825], [4.4, 2.756, 8.815], [7.906, 4.724, 12.699], [8.275, 7.118, 6.92], [8.862, 7.058, 9.969], [1.408, 9.033, 10.83], [4.267, 8.167, 5.476], [3.259, 9.254, 6.227], [3.869, 7.798, 8.595], [1.657, 8.867, 6.116], [5.261, 3.991, 6.23], [5.873, 5.596, 14.739], [8.483, 5.472, 10.391], [10.291, 0.467, 11.909], [4.216, 2.88, 5.605], [4.836, 7.371, 20.25], [6.7, 1.272, 13.316], [6.611, 8.84, 17.141], [3.421, 3.268, 10.038], [1.594, 2.156, 5.999], [10.28, 0.24, 6.352], [2.362, 7.375, 9.023], [4.772, 8.125, 12.641], [2.178, 0.057, 12.866], [8.092, 7.309, 8.54], [8.292, 1.839, 9.9], [2.538, 1.995, 14.68], [6.534, 3.734, 10.726], [3.715, 9.208, 7.797], [7.162, 5.076, 11.286], [8.563, 7.948, 11.269], [5.203, 6.975, 6.156], [6.227, 6.334, 11.368], [8.313, 3.641, 8.124], [7.874, 7.393, 20.137], [9.815, 1.285, 13.248], [0.012, 2.103, 8.149], [10.46, 6.984, 9.753], [4.516, 6.73, 7.595], [3.172, 1.799, 6.276], [5.078, 5.465, 5.53], [3.427, 1.845, 7.887], [1.68, 4.658, 8.458], [10.309, 3.459, 10.134], [3.462, 0.288, 5.719], [4.916, 3.97, 7.842], [5.774, 0.136, 13.941], [6.486, 1.28, 11.699], [9.313, 2.744, 9.018], [2.729, 5.339, 12.485], [0.502, 9.185, 8.457], [10.372, 7.343, 20.087], [4.191, 3.851, 23.858], [1.715, 2.096, 25.616], [4.524, 5.601, 25.67], [9.773, 2.094, 25.67], [1.715, 5.598, 25.616], [3.141, 6.678, 16.045], [9.283, 5.631, 20.368], [3.081, 9.098, 24.143], [6.964, 9.099, 25.614], [5.669, 7.347, 25.244], [0.417, 3.843, 25.245], [4.191, 0.349, 23.859], [1.663, 7.348, 23.657], [0.416, 7.344, 25.244], [2.816, 9.017, 21.712], [6.548, 2.362, 17.785], [0.419, 0.344, 25.245], [8.332, 9.097, 24.142], [-0.076, 3.89, 20.118], [5.536, 5.554, 21.743], [9.443, 0.345, 23.858], [7.847, 3.927, 17.74], [6.914, 7.344, 23.657], [9.646, 8.94, 18.151], [1.715, 9.096, 25.616], [8.034, 9.183, 22.023], [6.965, 5.6, 25.617], [5.166, 3.688, 20.084], [4.003, 3.736, 15.913], [6.62, 3.846, 21.548], [5.458, 2.095, 21.934], [8.062, 2.133, 21.949], [1.366, 7.317, 21.537], [1.369, 3.858, 21.572], [3.08, 5.6, 24.143], [5.666, 0.347, 25.245], [4.523, 9.097, 25.669], [6.961, 2.096, 25.614], [4.229, 9.331, 20.071], [9.254, 9.033, 20.392], [9.774, 5.595, 25.667], [1.664, 3.847, 23.66], [2.31, 6.735, 19.802], [8.33, 2.094, 24.144], [8.331, 5.595, 24.142], [4.521, 2.1, 25.671], [7.988, 0.34, 19.927], [2.826, 2.073, 22.061], [0.275, 9.142, 21.759], [9.441, 3.843, 23.859], [4.225, 0.839, 17.366], [3.081, 2.099, 24.142], [6.913, 0.346, 23.658], [2.897, 0.558, 20.046], [5.666, 3.848, 25.246], [9.355, 2.172, 20.329], [6.911, 3.849, 23.66], [8.033, 5.518, 21.99], [1.664, 0.349, 23.658], [9.442, 7.346, 23.855], [6.485, 7.389, 21.541], [0.961, 6.798, 17.188], [2.806, 5.593, 22.003], [6.723, 0.444, 21.537], [-0.042, 0.354, 19.855], [4.192, 7.349, 23.856], [9.773, 9.095, 25.669], [1.46, 0.321, 21.47], [0.261, 5.617, 21.858], [4.028, 5.441, 20.311], [5.551, 9.299, 21.611], [0.324, 8.777, 13.224], [5.748, 9.19, 18.48], [9.456, 7.164, 17.131], [2.188, 6.449, 13.507], [8.276, 0.975, 13.603], [9.229, 2.228, 18.169], [4.791, 5.452, 16.449], [9.669, 0.374, 17.819], [2.557, 7.054, 18.012], [1.643, 4.625, 11.379], [1.469, 6.279, 15.205], [9.976, 4.352, 11.849], [5.325, 0.756, 19.89], [5.886, 8.71, 14.108], [9.308, 7.584, 13.192], [10.302, 5.981, 12.733], [2.763, 3.665, 20.148], [2.692, -0.097, 17.17], [6.347, 5.102, 17.549], [10.072, 6.971, 15.183], [4.031, 2.202, 20.615], [9.146, 5.529, 18.215], [10.07, 2.863, 13.068], [5.441, 8.591, 15.997], [5.932, 0.786, 18.056], [6.296, 2.718, 13.916], [7.913, 3.845, 19.923], [7.399, -0.18, 17.025], [1.071, 0.635, 17.321], [7.069, 4.285, 14.4], [2.964, 8.872, 18.248], [8.193, 4.026, 15.714], [7.731, 8.174, 14.106], [2.504, 9.973, 15.407], [3.863, 5.732, 18.224], [0.322, 2.028, 21.748]]}, "run_times": ["melt and quench of 2 cells with the learned potential PET-MAD, 64 runs (180 atoms): 2,502 to 6,397 s each on 4 vCPUs (AMD EPYC, Intel Xeon).", "r²SCAN relaxation, 127 runs (180 atoms): 124 to 801 s each on 16 vCPUs (AMD EPYC, Intel Xeon).", "HSE06 single point, 4 runs (180 atoms): 538 to 1,555 s each on 16 vCPUs (AMD EPYC, Intel Xeon)."]}